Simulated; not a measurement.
{"formula": "CaNi5Sb3", "space_group": "Cmcm", "property": "Mössbauer parameters", "of": {"nucleus": "121Sb"}, "method": {"name": "r²SCAN", "program": "dft", "known_error": "In our tests its isomer shifts missed 16 measured ones by 0.5 mm/s on average, and its quadrupole couplings missed 83 measured ones of various elements, three of them Sb's, by 10% in the median."}, "notes": ["The parameters are for atoms at rest. Velocities are for the γ ray of 37.13 keV. The coupling is eQVzz, for the ground level's tabulated quadrupole moment Q of −543 mb (Stone, IAEA, INDC(NDS)-0833, 2021). A site's number counts its element's sites in the structure's order.", "The isomer shift is against InSb, from the density at the nucleus by a straight line that is fitted to the measured shifts of 16 sites. In our tests that line put InSb itself at +0.47 mm/s, and not at zero. How well it ranks similar crystals hasn't been tested.", "Spin–orbit coupling is left out, which can move the gradients at and beside Sb. In our tests it moved some heavy elements' by next to nothing, and Bi's in Bi₂Se₃ by over half.", "Where the asymmetry is near 1, the signs and Vzz's axis say little."], "values": {"sites": {"Sb1": {"isomer_shift_mm_per_s": 2.26, "quadrupole_coupling_mm_per_s": -4.23, "Vzz_1e21_V_per_m2": 9.65, "asymmetry": 0.86, "Vzz_axis": "along b"}, "Sb2": {"isomer_shift_mm_per_s": 2.29, "quadrupole_coupling_mm_per_s": 2.02, "Vzz_1e21_V_per_m2": -4.6, "asymmetry": 0.53, "Vzz_axis": "towards a neighbouring Ni"}}, "mean_isomer_shift_mm_per_s": 2.28}, "structure": {"cell": {"a": 3.96, "b": 12.837, "c": 12.256}, "sites": [["Ca", "4c", 0, 0.1821, 0.25], ["Ni", "4a", 0, 0, 0], ["Ni", "8f", 0, 0.1854, 0.5675], ["Ni", "8f", 0, 0.455, 0.1425], ["Sb", "4c", 0, 0.8975, 0.25], ["Sb", "8f", 0, 0.3745, 0.5468]], "relaxed_in": "r²SCAN", "starting_structure": "a calculated one from the Alexandria database"}, "ground_state": {"method": "r²SCAN", "program": "dft", "energy_above_hull_meV_per_atom": 29, "magnetic_order": "none"}, "notes_on_the_results": {"notes": ["By Löwdin's projections, Sb1's valence shell holds 1.59 s and 3.81 p electrons, of which the p orbital along the axis of Vzz holds 1.27 electrons, and the two across it 1.27 each on average; Sb2's valence shell holds 1.60 s and 3.83 p electrons, of which the p orbital along the axis of Vzz holds 1.27 electrons, and the two across it 1.28 each on average. These counts move charge from anions to cations, so they compare only between sites with like neighbours, and to about 0.03 electron. In our tests an imbalance of under 0.2 electron followed the gradient poorly. In a few test crystals an s electron was worth about −19 mm/s of shift, and a p electron +1."]}, "run_times": {"this_property": ["r²SCAN single point with electric field gradients, 2 runs (18 atoms): 17 s (324 k-points) and 35 s (640 k-points) on 16 vCPUs (AMD EPYC).", "r²SCAN single point (18 atoms, 324 k-points): 20 s on 16 vCPUs (AMD EPYC).", "Together these used 19 vCPU-minutes."]}}